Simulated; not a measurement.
{"formula": "Ti8Sn2C3N3", "space_group": "P-3m1", "property": "Mössbauer parameters", "of": {"nucleus": "119Sn"}, "method": {"name": "r²SCAN", "program": "dft", "known_error": "In our tests its isomer shifts missed 27 measured ones by 0.12 mm/s on average, and its splittings were typically a quarter off, and too large for tin(II)."}, "notes": ["The parameters are for atoms at rest. Velocities are for the γ ray of 23.87 keV. The splitting has the sign of eQVzz, for the excited level's tabulated quadrupole moment Q of −132 mb (Stone, IAEA, INDC(NDS)-0833, 2021).", "The isomer shift is against CaSnO₃ or SnO₂, from the density at the nucleus by a straight line that is fitted to the measured shifts of 27 sites. How well it ranks similar crystals hasn't been tested.", "Spin–orbit coupling is left out, which can move the gradients at and beside Sn. In our tests it moved some heavy elements' by next to nothing, and Bi's in Bi₂Se₃ by over half."], "values": {"sites": {"Sn": {"isomer_shift_mm_per_s": 2.0, "quadrupole_splitting_mm_per_s": 2.29, "Vzz_1e21_V_per_m2": -27.7, "asymmetry": 0, "Vzz_axis": "along c"}}}, "structure": {"cell": {"a": 3.082, "c": 23.589}, "sites": [["Ti", "2c", 0, 0, 0.1526], ["Ti", "2c", 0, 0, 0.3507], ["Ti", "2d", "1/3", "2/3", 0.0508], ["Ti", "2d", "1/3", "2/3", 0.4476], ["Sn", "2d", "1/3", "2/3", 0.2518], ["C", "1a", 0, 0, 0], ["C", "2d", "1/3", "2/3", 0.8925], ["N", "1b", 0, 0, 0.5], ["N", "2d", "1/3", "2/3", 0.6023]], "relaxed_in": "r²SCAN", "starting_structure": "a calculated one from the Open Quantum Materials Database"}, "ground_state": {"method": "r²SCAN", "program": "dft", "energy_above_hull_meV_per_atom": 39, "magnetic_order": "none"}, "notes_on_the_results": {"notes": ["By Löwdin's projections, Sn's valence shell holds 1.42 s and 2.93 p electrons, of which the p orbital along the axis of Vzz holds 1.25 electrons, and the two across it 0.84 each on average. These counts move charge from anions to cations, so they compare only between sites with like neighbours, and to about 0.03 electron. In our tests such counts followed large changes of a gradient, but not always those of about 10%. In a few test crystals an s electron was worth about +3.6 mm/s of shift, and a p electron −0.4."]}, "run_times": {"this_property": ["r²SCAN single point with electric field gradients, 2 runs (16 atoms): 10 s (576 k-points) and 19 s (1,089 k-points) on 16 vCPUs (AMD EPYC).", "r²SCAN single point (16 atoms, 576 k-points): 15 s on 16 vCPUs (AMD EPYC).", "Together these used 12 vCPU-minutes."]}}